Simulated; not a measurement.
{"formula": "K2PbNi(NO2)6", "space_group": "Fm-3", "property": "orbital make-up of the electronic states", "method": {"name": "r²SCAN+U (U = 2.4 eV on Ni), with Löwdin's projections of the states", "program": "our DFT code", "known_error": "In our tests on eleven compounds of Cr to Ni, VASP's U, which acts on other orbitals than our DFT code's, gave the d states 1 to 9 points more of the valence edge, in one made the lowest empty state another band's, and moved the d states' centre up by up to 0.4 eV and the anion's p down by up to 0.6 in the five where those were compared, while another choice of orbitals often changes a share by 10 to 60% of itself."}, "notes": ["Our DFT code projects the states on free atoms' orbitals, made orthogonal by Löwdin's method, and our own script averages over energy, so counts and shares are approximate.", "A shell's centre is the mean energy of the middle 80% of its filled states, over all its element's atoms, and its marks are the means around their 10% and 90% points. Its count includes its share of the bonds, so a formally empty shell has one too.", "Energies are from the valence-band top, and states are counted down to −12 eV, or −17 for K 3p and Pb 6s. A shell may have gaps between its marks, so its centre is a mean and needn't be a level. Weight in a distant band can pull a mark far out, and the centre too.", "The U lowers the filled states of the shell that it acts on and raises the empty ones, so these figures depend on its size.", "The shares of the highest filled and the lowest empty state are means over any states that are degenerate with them. Those within 0.3 eV can differ, since a flatter band nearby can outweigh that state.", "The rest of the states lies in shells that aren't named, such as most elements' outer s, or in no orbital, as between the atoms. Most metals' empty p shells aren't projected on, so their neighbours' counts and shares take in part of that weight.", "These states are calculated without spin–orbit coupling, which would split Pb 6p.", "The remaining notes are on the crystal's structure and ground state.", "In our tests on oxides of divalent Mn or Ni, the gap in r²SCAN with a U was mostly too narrow, by up to 1.8 eV.", "r²SCAN+U can choose the wrong magnetic order, or give one to a crystal that really has none."], "caution": "Some of these results are doubtful; see the notes after them.", "structure": {"cell": {"a": 10.564}, "sites": [["K", "8c", 0.25, 0.25, 0.25], ["Pb", "4a", 0, 0, 0], ["Ni", "4b", 0.5, 0.5, 0.5], ["N", "24e", 0.303, 0, 0], ["O", "48h", 0, 0.1009, 0.2422]], "relaxed_in": "r²SCAN+U (U = 2.4 eV on Ni)", "starting_structure": "a measured one from the Crystallography Open Database"}, "values": {"filled_shells": {"K 3p": {"electrons_per_atom": 6.0, "centre_eV": -13.24, "lower_mark_eV": -13.3, "upper_mark_eV": -13.2}, "Pb 6s": {"electrons_per_atom": 2.0, "centre_eV": -5.99, "lower_mark_eV": -9.0, "upper_mark_eV": -1.0}, "Pb 6p": {"electrons_per_atom": 1.1, "centre_eV": -3.42, "lower_mark_eV": -10.4, "upper_mark_eV": -1.3}, "Ni 3d": {"electrons_per_atom": 8.3, "centre_eV": -3.66, "lower_mark_eV": -6.1, "upper_mark_eV": -2.3}, "N 2p": {"electrons_per_atom": 2.5, "centre_eV": -7.78, "lower_mark_eV": -9.1, "upper_mark_eV": -3.5}, "O 2p": {"electrons_per_atom": 4.4, "centre_eV": -4.79, "lower_mark_eV": -9.0, "upper_mark_eV": -1.9}}, "shares_within_0.3_eV_of_the_valence_band_top_percent": {"O 2p": 49, "N 2p": 17, "Ni 3d": 10, "Pb 6s": 7, "Pb 6p": 1, "the rest": 16}, "shares_within_0.3_eV_of_the_conduction_band_bottom_percent": {"O 2p": 48, "N 2p": 47, "Pb 6p": 1, "Ni 3d": 1, "the rest": 4}, "shares_of_the_highest_filled_state_percent": {"O 2p": 50, "N 2p": 15, "Ni 3d": 9, "Pb 6s": 9, "the rest": 17}, "shares_of_the_lowest_empty_state_percent": {"N 2p": 48, "O 2p": 46, "Pb 6p": 1, "the rest": 5}, "other_spins_edge_below_the_valence_band_top_eV": 0.61, "other_spins_edge_above_the_conduction_band_bottom_eV": 0.08, "top_and_bottom_have_opposite_spins": false}, "ground_state": {"method": "r²SCAN+U", "program": "our DFT code", "energy_above_hull_meV_per_atom": 112, "magnetic_order": "ferromagnetic", "kind_of_order_is_decided_in_this_method": false}, "notes_on_the_results": {"notes": ["What a shell has below the lowest energy that is counted, as in the 2s bands of N, O and F, is left out, so its count can be short. That limit may run through a band here, so the marks and centres of Pb 6p may depend on it.", "The highest energy at which K 3p holds most of the states is −13.18 eV, and the next band begins 0.40 eV above that.", "The remaining notes are on the crystal's structure and ground state.", "The magnetic order is undecided, since the lowest states are too close to rank with confidence. The spins lie 7.5 Å or more apart and hardly couple, so they would be paramagnetic at all but the lowest temperatures.", "The gap depends on the order: in r²SCAN+U and on the same k-points, another state, with opposed spins and no net moment, has a gap that is 0.23 eV wider."]}, "run_times": {"this_property": ["Our DFT code, r²SCAN+U single point with density of states (22 atoms, 4×4×4 k-mesh, 9×9×9 k-mesh for the density of states, spin-polarised): 23 s on 16 vCPUs (AMD EPYC)."]}}